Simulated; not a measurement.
{"formula": "Y6Bi2SbTe3", "space_group": "C2/m", "property": "surface energy and work function", "of": {"face": "(0 0 1)", "terminations": ["half a plane of Y, with Te at 0.70 Å and Y at 1.40 Å beneath it as cut", "half a plane of Y, with Bi at 0.72 Å beneath it as cut"]}, "method": {"name": "r²SCAN+rVV10 on a slab", "program": "dft", "known_error": "In our r²SCAN tests, work functions were 0.2 eV too low on average and up to 0.7 (37 faces of 16 crystals), and five elements' mean surface energies within 21% of measurement; compounds' are untested."}, "notes": ["The surface stress is rough: in our test on one face of a metal, it went from 0.8 to 1.9 N/m with the mesh and the thickness.", "The cut leaves half of one plane on each side, and a face that ends in a whole plane can have very different values.", "The cut breaks 8.4 Y–Bi (3.09 to 3.10 Å) and 8.4 Y–Te (3.11 to 3.16 Å) bonds per nm², for the two new faces together.", "The slab's two sides differ, so its energy and stress are their means, and any pair of numbers is in the order of the terminations.", "The slab is bare and stoichiometric. A learned potential (PET-OMat) chose its cut and starting positions, from which r²SCAN+rVV10 relaxed it, with its middle held. A reconstruction may have been missed, and no other thickness was tried.", "The values leave out spin–orbit coupling."], "structure": {"cell": {"a": 19.094, "b": 4.386, "c": 8.767, "beta": 102.92}, "sites": [["Y", "4i", 0.163, 0, 0.0829], ["Y", "4i", 0.1671, 0, 0.5818], ["Y", "4i", 0.5001, 0, 0.2408], ["Bi", "4i", 0.3335, 0, 0.6665], ["Sb", "2a", 0, 0, 0], ["Te", "2c", 0, 0, 0.5], ["Te", "4i", 0.3321, 0, 0.1663]], "relaxed_in": "r²SCAN+rVV10", "starting_structure": "a calculated one from the Alexandria database", "slab": {"atoms": 48, "thickness_A": 17.1, "surface_cell": {"a": 8.77, "b": 9.8, "gamma": 77.1}}}, "values": {"mean_surface_energy_J_per_m2": 1.16, "work_function_eV": [3.22, 3.44], "mean_tensile_surface_stress_averaged_over_directions_N_per_m": 0.6, "outer_atoms_move_out_from_slab_middle_A": [{"Y": -0.41}, {"Y": -0.42}]}, "ground_state": {"method": "r²SCAN+rVV10", "program": "dft", "energy_above_hull_meV_per_atom": 6, "magnetic_order": "none"}, "notes_on_the_results": {"notes": ["Another cut of this face gives 1.21 J/m², as the mean of its two sides.", "Another cut of this face gives 1.17 J/m², as the mean of its two sides.", "Another cut of this face gives 1.21 J/m²."]}, "run_times": {"this_property": ["The learned potential PET-OMat, first guess at the structure, which DFT may not use (12 atoms): 10 s on 4 vCPUs (AMD EPYC).", "The learned potential PET-OMat, screening and relaxations of candidate slabs, 3 runs (at most 112 atoms): from 38 s (1 face) to 3.4 min (17 faces) on 16 vCPUs (AMD EPYC), summing to 5.1 min.", "r²SCAN+rVV10 relaxation in a fixed cell, 6 runs (cell with vacuum): from 54 s (24 atoms, 45 k-points, 5 steps) to 7.2 min (48 atoms, 20 k-points, 7 steps) on 16 vCPUs, summing to 20 min.", "r²SCAN+rVV10 single point, 10 runs: from 54 s (24 atoms, 91 k-points, cell with vacuum) to 7.5 min (48 atoms, 42 k-points, cell with vacuum) on 16 vCPUs (Intel Xeon), summing to 29 min.", "Together these used 14 vCPU-hours.", "These runs were for 6 cuts of its faces together."]}}